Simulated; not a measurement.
{"formula": "Ga4AsP3", "space_group": "P-43m", "property": "piezoelectric response", "method": {"name": "r²SCAN, from the Berry phases and stresses of strained cells, the Born charges and the vibrations at Γ, at 0 K", "program": "dft", "known_error": "In our tests of r²SCAN on three crystals like wurtzite, d₃₃ was 2 to 20% from the measured one, and a soft crystal's coefficients, or those whose electrons' and atoms' parts largely cancel, can be much further off."}, "notes": ["The coefficients are the independent ones of one domain, in Voigt's notation, with x along a and y in the plane of a and b. e is for a held strain, and d for a free crystal.", "The remaining notes are on the crystal's structure and ground state.", "The gap in r²SCAN is typically 20 to 30% too narrow, by our tests."], "caution": "Some of these results are doubtful; see the notes after them.", "values": {"largest_longitudinal_e_C_per_m2": 0.2, "largest_longitudinal_d_pC_per_N": 1.4, "largest_shear_d_pC_per_N": 2.4, "size_of_hydrostatic_d_pC_per_N": 0.0, "largest_longitudinal_g_mV_m_per_N": 13.4, "largest_thickness_coupling_k2_percent": 0.2, "largest_shear_thickness_coupling_k2_percent": 0.4, "largest_clamped_film_e31f_C_per_m2": 0.17, "largest_harvesting_figure_GPa": 0.3, "e_C_per_m2": {"e14": 0.17}, "d_pC_per_N": {"d14": 2.4}, "elastic_constants_GPa": {"C11": 136, "C12": 57.9, "C44": 69.6}}, "structure": {"cell": {"a": 5.505}, "sites": [["Ga", "4e", 0.2542, 0.2542, 0.2542], ["As", "1a", 0, 0, 0], ["P", "3c", 0, 0.5, 0.5]], "relaxed_in": "r²SCAN", "starting_structure": "an ordered model of a disordered alloy, made by putting other elements into a structure from the Materials Project or the Crystallography Open Database and relaxing it with the learned potential PET-OMat"}, "ground_state": {"method": "r²SCAN", "program": "dft", "energy_above_hull_meV_per_atom": 6, "magnetic_order": "none"}, "notes_on_the_results": {"notes": ["The longitudinal e is largest in size along [111], at +0.20 C/m². Of that, +0.89 comes from the electrons with the atoms held, and −0.69 from the atoms' shifts, to which the vibration at 353 cm⁻¹ (73% P and 27% Ga, by kinetic energy) gives −0.47.", "A plate's most nearly longitudinal thickness vibration has a coupling k² of up to 0.2%, with the plate's normal along [111]. Along it, the static permittivity with the cell held is 11.8, and the stiffness against stretching is 177 GPa. A shear thickness vibration's k² is up to 0.4%, with the normal along [110]. Its motion is along (x, y, z) = (0.00, 0.00, 1.00), with an e of 0.17 C/m² in size and a stiffness at zero field of 69.6 GPa. The static permittivity along that normal is 11.8.", "In a film that its substrate holds in the plane, the transverse coefficient e₃₁,f, which is the charge on its faces for a stretch in the plane, is up to 0.17 C/m² in size, with the film's normal along [001]. With that normal, e₃₁,f is −0.17 C/m² for a stretch along (x, y, z) = (0.71, −0.71, 0.00), against +0.17 for one across that. Of the −0.17, −0.77 comes from the electrons with the atoms held, and +0.60 from the atoms' shifts, to which the vibration at 353 cm⁻¹ (73% P and 27% Ga, by kinetic energy) gives +0.41. The harvesting figure e₃₁,f²/ε is up to 0.3 GPa, with the normal along [001], where the film's relative permittivity is 11.8.", "In size, the largest longitudinal d is 1.4 pC/N, along [111]. The largest voltage coefficient g of a plate with electrodes on its faces, which is d over the free crystal's permittivity, both along its normal, is 13.4 mV m/N, along [111]. The largest shear coefficient of any cut is 2.4 pC/N in size, with the field along [001], and the shear in the plane normal to the field. The crystal isn't polar, so an equal pressure on all sides gives no polarisation.", "The electrons' and the atoms' parts largely cancel, so e and the figures that follow from it are rough."]}, "run_times": {"this_property": ["r²SCAN DFPT Γ-point phonons, permittivity and Born charges with their ground state (8 atoms, 5×5×5 k-mesh, 7×7×7 k-mesh for the density and further k-points of its own for the field's response): 32 s on 16 vCPUs (AMD EPYC).", "r²SCAN single point with Berry-phase polarisation, 3 runs (8 atoms, 6×6×6 k-mesh): 17 to 36 s each on 4 vCPUs (AMD EPYC), summing to 84 s.", "Together these used 14 vCPU-minutes."]}}